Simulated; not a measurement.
{"formula": "La3Ni2O7", "space_group": "Cmcm", "property": "pair of antisites", "of": {"defect": "La and Ni on each other's sites", "charge": 0}, "method": {"name": "r²SCAN+U (U = 2.4 eV on Ni) supercell, relaxed in a fixed cell", "program": "dft", "known_error": "It wasn't checked against measurement; in seven tests a larger cell changed it by up to 0.34 eV, and may change it by more where the two atoms aren't neighbours or leave their sites."}, "notes": ["Two nearby atoms of unlike elements, from among La and Ni, were exchanged in a ferromagnetic supercell of 96 atoms that repeats every 11.1 Å, and all atoms were relaxed in the fixed cell.", "An element's sites are numbered in the order in which the structure lists them.", "The remaining notes are on the crystal's structure and ground state.", "r²SCAN+U can choose the wrong magnetic order, or give one to a crystal that really has none."], "caution": "Some of these results are doubtful; see the notes after them.", "values": {"energy_to_exchange_two_nearby_atoms_eV": 4.51}, "structure": {"cell": {"a": 20.244, "b": 5.532, "c": 5.431}, "sites": [["La", "4c", 0, 0.2513, 0.25], ["La", "8g", 0.1796, 0.239, 0.25], ["Ni", "8g", 0.0973, 0.748, 0.25], ["O", "4c", 0, 0.6855, 0.25], ["O", "8e", 0.0871, 0, 0], ["O", "8e", 0.3915, 0, 0], ["O", "8g", 0.2038, 0.7969, 0.25]], "relaxed_in": "r²SCAN+U (U = 2.4 eV on Ni)", "starting_structure": "a measured one from the Crystallography Open Database"}, "ground_state": {"method": "r²SCAN+U", "program": "dft", "energy_above_hull_meV_per_atom": 5, "magnetic_order": "ferromagnetic", "kind_of_order_is_decided_in_this_method": false}, "notes_on_the_results": {"notes": ["The cheapest pair is La2–Ni (3.27 Å), whose exchange takes 4.51 eV.", "The mean distance to the atoms that were nearest to each site goes from 2.52 to 2.33 Å with Ni on La2's site (6 O, which end at 2.00 to 3.11 Å) and from 2.00 to 2.32 Å with La on Ni's site (6 O, which end at 2.24 to 2.47 Å). The distances that shorten by 0.4 Å or more, to under 3.6 Å, are 2 La–O from 2.77 to 2.35 Å, 1 La–O from 2.93 to 2.51 Å, 2 La–O from 3.13 to 2.61 Å, 2 La–Ni from 3.90 to 3.49 Å, 2 Ni–O from 2.45 to 2.02 Å, 1 Ni–O from 2.66 to 2.05 Å and 11 more, which may include new bonds. Besides, 4 O move by 0.7 to 1.4 Å.", "The exchanged atoms' moments: Ni −1.6 μB, against +1.4 on its own site. Each is counted in a sphere whose size follows the atom's shortest bond, so part of a change can come from that. It changes the crystal's net moment by −4.00 μB.", "With a U, electrons can settle in several states. Those beside the swap weren't fully searched, and no start moved an electron between atoms, so a lower state may have been missed.", "A learned potential (PET-OMat) gave DFT its first guesses. It also pushed the atoms around this pair to look for other minima, and the lowest that it reached in that way led DFT to the form that counts. Also relaxed: La2–Ni (3.27 Å) from its first guess, 0.13 eV higher; La1–Ni (3.35 Å), 0.52 eV higher; La2–Ni (3.19 Å), 0.56 eV higher; La1–Ni (3.38 Å), 0.95 eV higher. Part of that comparison is only on the relaxation's coarser k-points. A further pair was relaxed only with that potential, which puts La1–Ni (3.41 Å) higher, though it can misrank them.", "The remaining notes are on the crystal's structure and ground state.", "The magnetic order is undecided, since the lowest states are too close to rank with confidence.", "The ground state's Fermi level lies about 1.4 eV below a gap of about 0.6 eV, with 2 holes between them for every 24 atoms.", "The crystal comes out as a metal with its U, which suits insulators: a U favours moments, and an order of charges or orbitals that would open a gap can be missed."]}, "run_times": {"this_property": ["The learned potential PET-OMat, relaxations of a supercell with an antisite pair (96 atoms, 5 defect positions): 3.7 min on 16 vCPUs (AMD EPYC).", "r²SCAN+U relaxation in a fixed cell, 10 runs (96 atoms, 16 k-points, spin-polarised): from 7.8 min (6 steps) to 13 min (8 steps) on 16 vCPUs (AMD EPYC), summing to 1.7 h.", "r²SCAN+U single point, 8 runs (spin-polarised): from 51 s (24 atoms, 64 k-points) to 6.0 min (96 atoms, 16 k-points) on 16 vCPUs (AMD EPYC), summing to 36 min.", "r²SCAN+U single point, 2 runs (96 atoms, 135 k-points, spin-polarised): 16 to 29 min each on 32 vCPUs (AMD EPYC).", "Together these used 62 vCPU-hours.", "Its runs, timed or not, include those on the perfect crystal."]}}